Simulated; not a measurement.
{"formula": "NaBS2O8", "space_group": "P2/c", "property": "Seebeck coefficient against doping and temperature", "of": {"carriers": "electrons"}, "method": {"name": "Boltzmann equation at a constant relaxation time, on r²SCAN's bands with spin–orbit coupling", "program": "The DFT code and BoltzTraP2 26.3.1", "known_error": "In our only tests with gaps over 1 eV in r²SCAN, on three oxides and TiCoSb, whose gaps reach 2.2 eV, it fell short of all 14 measured coefficients, typically by a third."}, "notes": ["BoltzTraP2 interpolated the bands from 89 k-points that symmetry leaves distinct, and misses further points near the edges by about 1 meV.", "Each mass is that of one parabolic band with as many electrons and the same conductivity or Seebeck coefficient.", "The values without an axis are for grains of all orientations side by side. In so low a symmetry the axes are the conductivity's principal ones, which are found anew at each doping and temperature.", "While one sign of carrier conducts, the coefficient depends on how the relaxation time changes with energy, and not on its length. The second set of values has scattering in proportion to the density of states, which in doped crystals missed measurements by more, nearly always falling short, and sometimes had the wrong sign.", "The highest power factor is sought among the dopings of 10¹⁷ to 10²¹ per cm³ that give the coefficient the carriers' own sign, and leave the Fermi level within 0.5 eV of the gap.", "Doping only moves the Fermi level in the static crystal's bands, which is crude at 10²¹ per cm³. Phonon drag and polarons are left out, and whether the crystal can be so doped or so heated isn't calculated.", "The remaining notes are on the crystal's structure and ground state.", "The gap in r²SCAN is typically 20 to 30% too narrow, by our tests."], "caution": "Some of these results are doubtful; see the notes after them.", "structure": {"cell": {"a": 5.513, "b": 7.535, "c": 7.77, "beta": 108.78}, "sites": [["Na", "2e", 0, 0.066, 0.25], ["B", "2f", 0.5, 0.5457, 0.25], ["S", "4g", 0.3685, 0.2746, 0.0051], ["O", "4g", 0.1628, 0.1535, 0.9927], ["O", "4g", 0.3224, 0.4422, 0.1038], ["O", "4g", 0.3257, 0.3406, 0.8111], ["O", "4g", 0.3747, 0.2121, 0.4131]], "relaxed_in": "r²SCAN", "starting_structure": "a calculated one from the Materials Project"}, "values": {"net_doping_per_cm3": [1e+18, 1e+19, 1e+20, 1e+21], "seebeck_coefficient_microvolt_per_K": {"300 K": [-426, -233, -79, null], "600 K": [-516, -319, -141, null], "900 K": [-569, -372, -185, null]}, "seebeck_coefficient_with_scattering_by_density_of_states_microvolt_per_K": {"300 K": [-378, -190, -52, null], "600 K": [-467, -272, -102, null], "900 K": [-519, -323, -141, null]}, "seebeck_coefficient_by_axis_microvolt_per_K": {"best conducting": {"300 K": [-426, -233, -79, null], "600 K": [-515, -319, -140, null], "900 K": [-569, -371, -184, null]}, "second": {"300 K": [-426, -233, -78, null], "600 K": [-515, -319, -141, null], "900 K": [-569, -372, -185, null]}, "third": {"300 K": [-425, -233, -80, null], "600 K": [-516, -320, -142, null], "900 K": [-570, -373, -186, null]}}, "conductivity_over_relaxation_time_1e18_per_ohm_m_s": {"300 K": [0.047, 0.47, 4.5, null], "600 K": [0.046, 0.46, 4.4, null], "900 K": [0.045, 0.44, 4.4, null]}, "conductivity_over_relaxation_time_by_axis_1e18_per_ohm_m_s": {"best conducting": {"300 K": [0.048, 0.48, 4.7, null], "600 K": [0.047, 0.47, 4.6, null], "900 K": [0.046, 0.46, 4.5, null]}, "second": {"300 K": [0.048, 0.47, 4.6, null], "600 K": [0.046, 0.46, 4.5, null], "900 K": [0.045, 0.45, 4.4, null]}, "third": {"300 K": [0.045, 0.45, 4.4, null], "600 K": [0.044, 0.44, 4.3, null], "900 K": [0.043, 0.43, 4.2, null]}}, "fermi_level_above_the_conduction_band_bottom_eV": {"300 K": [-0.06, 0.0, 0.13, null], "600 K": [-0.18, -0.06, 0.11, null], "900 K": [-0.32, -0.14, 0.08, null]}, "conductivity_mass_in_electron_masses": {"300 K": [0.6, 0.6, 0.62, null], "600 K": [0.62, 0.62, 0.63, null], "900 K": [0.63, 0.63, 0.65, null]}, "seebeck_mass_in_electron_masses": {"300 K": [0.59, 0.59, 0.59, null], "600 K": [0.59, 0.59, 0.6, null], "900 K": [0.6, 0.6, 0.61, null]}, "highest_power_factor_over_relaxation_time_1e10_W_per_m_K2_s": {"300 K": 3.2, "600 K": 8.9, "900 K": 16}, "doping_at_that_power_factor_per_cm3": {"300 K": 4e+19, "600 K": 1e+20, "900 K": 2e+20}, "seebeck_coefficient_at_that_power_factor_microvolt_per_K": {"300 K": -136, "600 K": -131, "900 K": -135}, "gap_of_these_bands_eV": 7.02}, "ground_state": {"method": "r²SCAN", "program": "dft", "energy_above_hull_meV_per_atom": 0, "magnetic_order": "none"}, "notes_on_the_results": {"notes": ["The bands have a gap of 7.02 eV, against a gap of 7.02 eV without spin–orbit coupling.", "Within 0.3 eV of their bottom, the conduction bands have minima at Γ (one valley).", "A null Seebeck coefficient at one doping is where the Fermi level would lie over 0.5 eV beyond the gap, which wasn't calculated."]}, "run_times": {"this_property": ["r²SCAN+SOC single point with band energies, 2 runs (24 atoms, 36 k-points): 33 s (bands at 61 k-points) and 34 s (bands at 48 k-points) on 16 vCPUs (AMD EPYC).", "BoltzTraP2, band interpolation and Boltzmann transport (24 atoms, 14 bands, 89 irreducible k-points): 6 s on 4 vCPUs (AMD EPYC).", "BoltzTraP2, band interpolation and search for valleys (24 atoms, 14 bands, 89 irreducible k-points): 2 s on 4 vCPUs (AMD EPYC).", "Together these used 18 vCPU-minutes."]}}